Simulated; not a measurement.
{"material": "amorphous Zr₆₁Al₃₉ oxynitride with 44% N", "nominal_atomic_percent": {"Al": 15.73, "N": 26.25, "O": 33.41, "Zr": 24.6}, "how_its_cells_were_made": "The learned potential PET-MAD-S 1.6 cooled 6 melts of about 99 atoms (starting temperature 3500 to 4200 K) at 77 to 260 K/ps, with its pressure corrected to DFT's, to 45% of their starting temperature, and then to 300 K in a few ps. VASP, in r²SCAN+rVV10 without spin, then relaxed each glass's atoms and volume at 0 K. Springs kept the hot anions from pairing. So fast a quench leaves more disorder than a real glass has, and the composition may really crystallise or unmix.", "cell": "Number 1 of 6. One cell's values scatter about the glass's.", "atoms_in_the_cell": {"Al": 16, "N": 26, "O": 33, "Zr": 24}, "structure": {"method": "A learned potential's quench, last relaxed in r²SCAN+rVV10 by our DFT code.", "cubic_cell_side_angstrom": 10.704, "positions_angstrom": {"Al": [[7.75, 7.81, 10.16], [1.77, 7.31, 3.66], [0.56, 10.01, 3.45], [0.41, 3.36, 7.59], [5.37, 9.23, 0.42], [8.62, 2.24, 9.06], [4.64, 0.75, 5.91], [10.45, 5.15, 3.28], [1.23, 4.63, 5.55], [2.85, 4.44, 3.0], [2.8, 6.94, 0.6], [9.16, 4.94, 5.55], [4.9, 6.33, 2.87], [1.92, 1.64, 4.93], [7.08, 2.61, 6.35], [1.26, 9.15, 1.05]], "N": [[2.13, 10.24, 2.42], [2.99, 1.41, 0.13], [2.6, 5.43, 6.64], [7.37, 4.38, 5.76], [0.59, 7.79, 7.39], [3.42, 8.05, 7.43], [5.82, 4.58, 0.08], [0.7, 8.57, 4.59], [1.48, 5.49, 3.85], [1.78, 2.83, 6.37], [9.31, 8.15, 9.37], [8.18, 1.49, 5.28], [6.39, 7.49, 8.91], [3.08, 0.14, 5.1], [5.22, 2.54, 5.94], [0.24, 0.84, 4.45], [3.28, 8.01, 4.47], [4.35, 5.13, 4.24], [7.45, 3.06, 2.6], [10.53, 1.92, 1.58], [6.09, 10.51, 6.73], [3.98, 2.81, 8.85], [10.56, 4.94, 6.84], [10.11, 3.76, 4.43], [0.95, 10.66, 7.52], [6.66, 5.68, 2.79]], "O": [[7.08, 8.85, 0.76], [9.01, 9.76, 6.3], [2.13, 3.75, 1.24], [8.06, 6.58, 0.73], [10.35, 9.44, 1.98], [5.4, 10.03, 9.55], [8.13, 8.71, 4.08], [3.1, 5.76, 9.91], [7.11, 2.33, 8.13], [9.67, 2.33, 7.62], [5.89, 7.51, 6.2], [1.71, 8.15, 10.2], [0.44, 5.48, 9.63], [5.46, 8.04, 2.88], [5.59, 0.32, 4.03], [4.89, 10.38, 1.64], [4.75, 2.87, 2.32], [8.8, 0.63, 9.71], [2.38, 2.69, 3.56], [0.96, 2.86, 9.2], [3.59, 5.75, 1.83], [5.86, 1.8, 0.07], [4.4, 7.75, 0.28], [1.74, 7.59, 1.89], [8.95, 3.4, 10.35], [8.05, 0.51, 2.29], [0.69, 10.47, 10.57], [9.92, 4.87, 1.66], [5.03, 5.26, 7.72], [3.81, 0.44, 7.72], [8.03, 5.37, 8.73], [8.68, 6.69, 6.56], [9.38, 6.3, 4.14]], "Zr": [[10.05, 0.77, 6.33], [4.12, 3.27, 0.29], [7.62, 4.57, 1.05], [0.21, 9.21, 8.95], [0.22, 3.9, 0.22], [9.75, 6.3, 8.41], [9.61, 8.02, 5.38], [6.14, 1.34, 2.03], [4.07, 6.64, 5.73], [9.27, 2.23, 3.46], [6.13, 4.01, 3.98], [6.89, 5.96, 7.2], [3.94, 9.74, 3.41], [5.12, 6.09, 9.73], [2.3, 1.29, 8.96], [3.8, 3.63, 6.99], [1.87, 1.56, 1.81], [7.44, 7.57, 2.49], [5.48, 1.25, 8.81], [5.31, 8.9, 7.79], [2.08, 6.61, 8.22], [2.05, 9.23, 6.26], [7.28, 10.38, 5.09], [9.48, 0.29, 0.84]]}}, "density": {"method": "The volume that VASP's r²SCAN+rVV10 gave after the learned potential's quench.", "known_error": "It was 4% from the measured density (root mean square) in 45 oxide glasses and dense films.", "g_per_cm3": 4.76}, "thermal_conductivity": {"method": "Calculated by the harmonic theory of Allen and Feldman, in r²SCAN+rVV10 without spin, by our plane-wave PAW DFT code. That relaxed the cell's atoms again at its volume, to 0.003 eV/Å, and found its force constants by perturbation theory, at 500 eV and Γ. They were interpolated to 4×4×4 wavevectors, with the long-ranged forces of the Born charges. A mode's diffusivity sums its couplings to the others by the heat flux, and we gave that sum's delta function a Gaussian's standard deviation of 1.3 meV, which is four spacings of the lower half of the modes. The modes have Bose–Einstein statistics, and the structure is frozen at every temperature. Anharmonicity, the long free paths of sound waves, any electrons' heat and a film's interfaces are left out.", "known_error": "It usually reads low, and it failed its check on films. For about 55 bulk oxide glasses at room temperature, it gave a median 0.8 of the measured value, and 0.65 to 1.1 for eight in ten. About a quarter of those were measured as diffusivities, which we multiplied by our own heat capacities. For 19 oxide and nitride films the median was 0.8 too, but that range was 0.5 to 1.6, and it predicted the changes between one laboratory's films no better than assuming none. In–Zn and In–Ga–Zn oxides read 0.45 to 0.75, and no oxide of Hf or Zr could be checked. Other temperatures are nearly unchecked, and the cold values can be much lower still, as Si₃N₄'s was at 100 K.", "at_300_k_w_per_m_k": 0.984, "along_x_y_and_z_at_300_k_w_per_m_k": [1.01, 0.936, 1.01], "by_temperature_w_per_m_k": {"100 K": 0.454, "150 K": 0.65, "200 K": 0.798, "250 K": 0.905, "300 K": 0.984, "400 K": 1.08, "500 K": 1.14, "600 K": 1.18}}, "dielectric_response": {"method": "Perturbation theory in r²SCAN+rVV10 by our DFT code, on a shifted 2×2×2 mesh, with the ions' part from the harmonic modes at Γ. One soft mode can dominate that part in a cell.", "known_error": "These weren't themselves checked against measurements. In 356 oxide cells both constants were a median 2% above those of a method in VASP, whose static constant erred by about 25% against measured oxides. That one was 1.6 to 1.8 times too high for five of nine films with much La or Zr, and only 0.4 to 0.6 of the four highest measured constants, those of Nb₂O₅, SrTa₂O₆, LaLuO₃ and a bismuth borate.", "electronic_dielectric_constant": 5.23, "static_dielectric_constant": 23.7, "mean_born_charges_e": {"Al": 2.87, "N": -3.1, "O": -2.49, "Zr": 4.87}}, "notes_on_the_results": {"remarks": ["1 of the 6 melts showed Bragg peaks at first, and ended amorphous only when cooled again, faster."]}, "run_times": ["r²SCAN+rVV10 relaxation, perturbation theory with a field and Allen–Feldman sums in our DFT code (99 atoms): 478 s on 16 vCPUs (AMD EPYC)."]}